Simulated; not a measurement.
{"formula": "Cs2KGa9", "space_group": "I-4m2", "property": "band gap", "method": {"name": "HSE06, without phonons or spin–orbit coupling, but for the values that name the coupling", "program": "dft", "known_error": "In our tests on 27 semiconductors to which it gave under 1 eV, HSE06 missed the measured gap by 0.2 eV on average."}, "notes": ["HSE06's band edges were sought on its k-mesh, at points where the ground state's bands lie at or near their edges, and where its own levels pointed to a narrower gap. So a place that symmetry doesn't fix is usually taken from those bands, and is only rough.", "Coordinates of k are in the reciprocal axes of the conventional cell."], "values": {"band_gap_eV": 0.57, "gap_type": "indirect", "valence_top_at": "near k = (0.37, 0.37, 0)", "conduction_bottom_at": "near k = (0.39, 0.39, 1)", "least_direct_gap_eV": 0.77, "least_direct_gap_at": "near k = (0.37, 0.37, 1)", "band_gap_with_spin_orbit_eV": 0.56}, "structure": {"cell": {"a": 6.371, "c": 14.931}, "sites": [["Cs", "4e", 0, 0, 0.1234], ["K", "2c", 0, 0.5, 0.25], ["Ga", "2d", 0, 0.5, 0.75], ["Ga", "8i", 0.1919, 0, 0.3593], ["Ga", "8i", 0.2918, 0, 0.5265]], "relaxed_in": "r²SCAN", "starting_structure": "a calculated one, made by putting other elements into a structure from the Materials Project or the Crystallography Open Database and relaxing it with the learned potential PET-OMat"}, "ground_state": {"method": "r²SCAN", "program": "dft", "energy_above_hull_meV_per_atom": 0, "band_gap_eV": 0.38, "magnetic_order": "none"}, "notes_on_the_results": {"notes": ["At their nearest, the two edges' k-points lie 0.25 Å⁻¹ apart.", "The gap with spin–orbit coupling is HSE06's, less the 0.01 eV that the coupling takes from the gap in r²SCAN on this structure."]}, "run_times": {"this_property": ["HSE06 single point with band energies (12 atoms, 75 k-points, bands at 12 k-points): 1.7 min on 16 vCPUs (Intel Xeon).", "r²SCAN+SOC single point with band energies (12 atoms, 75 k-points, with a search for the band edges over many further k-points): 71 s on 16 vCPUs (Intel Xeon).", "Together these used 46 vCPU-minutes.", "Of these, the runs added for a study of the band edges with spin–orbit coupling (methods run: r²SCAN+SOC) used 19 vCPU-minutes.", "A calculation may also rest on runs that weren't added for it."]}}